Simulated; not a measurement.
{"series": "on bare Mo(110): WCl₅ loses one Cl after another, the first as it arrives from the gas", "what_changes": "the number of ligands already lost", "about": "These values are gathered from the members' own records, and the series may have further members that aren't given here. A pair of members is compared in the methods that have both. The methods disagree on it if two put it in opposite orders, each by more than any stated margin, and it's otherwise too close to tell if one is within that margin. Signs are counted likewise. A percentage is null where the mean size is within the margin. Agreement between methods doesn't show that they're right.", "quantities": [{"quantity": "the largest rise on the whole way from the reactants to the products, any desorption included, in eV", "methods_and_checks": [{"for": ["0"], "about": "Plane-wave PAW DFT on slabs in the DFT code, with no zero-point terms. A learned potential proposed the structures, r²SCAN+rVV10 converged them, and any other method is a single point on those. This sort of step missed our check against measurements. Against 10 barriers from the gas to the dissociation of H₂, CH₄ and NH₃ on elemental metals, derived from experiments, r²SCAN+rVV10 was off by 0.34 eV on average (55% of their mean size), and too low in 9. Of 24 differences over 0.3 eV between those cases, r²SCAN+rVV10 had the right sign in 24, and was off by 0.26 eV (35%) on average. Most of the references are for a rigid face, where ours relaxes. That of H₂ on Ru is on the way in from the gas, where ours is a later saddle. No precursor was checked. RPBE has no dispersion term, so can put a state that dispersion binds, as it does a large adsorbed molecule, far too high. The methods' agreement is therefore also counted without it."}, {"for": ["1"], "about": "Plane-wave PAW DFT on slabs in the DFT code, with no zero-point terms. A learned potential proposed the structures, r²SCAN+rVV10 converged them, and any other method is a single point on those. This sort of step hasn't been checked against measurements. Where 17 of our saddles' energies from the gas were set against experiments, mostly for small molecules on silicon and metals, r²SCAN+rVV10 was off by 0.38 eV on average (70% of their mean size), and too low in 16. On the same structures the error was 0.30 eV (55%) in rev-vdW-DF2, 0.28 eV (51%) in RPBE. RPBE has no dispersion term, so can put a state that dispersion binds, as it does a large adsorbed molecule, far too high. The methods' agreement is therefore also counted without it."}], "members": [{"member": "0", "note": "No saddle was found.", "r²SCAN+rVV10": 0.0}, {"member": "1", "note": "Its own record lists a doubt. It counts from a metastable form of the surface, which other members may not.", "r²SCAN+rVV10": 0.17, "rev-vdW-DF2": 0.16, "RPBE": 0.23}]}, {"quantity": "the reaction energy, in eV", "methods_and_checks": [{"for": ["0"], "about": "Plane-wave PAW DFT on slabs in the DFT code, with no zero-point terms. A learned potential proposed the structures, r²SCAN+rVV10 converged them, and any other method is a single point on those. This sort of step missed our check against measurements. Against 10 barriers from the gas to the dissociation of H₂, CH₄ and NH₃ on elemental metals, derived from experiments, r²SCAN+rVV10 was off by 0.34 eV on average (55% of their mean size), and too low in 9. Of 24 differences over 0.3 eV between those cases, r²SCAN+rVV10 had the right sign in 24, and was off by 0.26 eV (35%) on average. Most of the references are for a rigid face, where ours relaxes. That of H₂ on Ru is on the way in from the gas, where ours is a later saddle. No precursor was checked. RPBE has no dispersion term, so can put a state that dispersion binds, as it does a large adsorbed molecule, far too high. The methods' agreement is therefore also counted without it."}, {"for": ["1"], "about": "Plane-wave PAW DFT on slabs in the DFT code, with no zero-point terms. A learned potential proposed the structures, r²SCAN+rVV10 converged them, and any other method is a single point on those. This sort of step hasn't been checked against measurements. Where 17 of our saddles' energies from the gas were set against experiments, mostly for small molecules on silicon and metals, r²SCAN+rVV10 was off by 0.38 eV on average (70% of their mean size), and too low in 16. On the same structures the error was 0.30 eV (55%) in rev-vdW-DF2, 0.28 eV (51%) in RPBE. RPBE has no dispersion term, so can put a state that dispersion binds, as it does a large adsorbed molecule, far too high. The methods' agreement is therefore also counted without it."}], "members": [{"member": "0", "r²SCAN+rVV10": -7.39, "rev-vdW-DF2": -6.89, "RPBE": -4.56}, {"member": "1", "note": "Its own record lists a doubt. It counts from a metastable form of the surface, which other members may not.", "r²SCAN+rVV10": -0.04, "rev-vdW-DF2": 0.0, "RPBE": 0.13}], "agreement": {"margin": 0.03, "all methods but RPBE": {"on_each_member's_sign": {"agree": 1, "disagree": 0, "too_close_to_tell": 1}, "on_each_pair's_order": {"agree": 1, "disagree": 0}}, "all methods": {"on_each_member's_sign": {"agree": 1, "disagree": 1}, "on_each_pair's_order": {"agree": 1, "disagree": 0}}, "rev-vdW-DF2 against r²SCAN+rVV10": {"on_each_member's_sign": {"agree": 1, "disagree": 0, "too_close_to_tell": 1}, "on_each_pair's_order": {"agree": 1, "disagree": 0}, "mean_difference": 0.27, "mean_absolute_difference_as_percent_of_the_mean_size": 7.3, "mean_absolute_difference_in_changes_between_members_as_percent_of_their_mean_size": 6.3}, "RPBE against r²SCAN+rVV10": {"on_each_member's_sign": {"agree": 1, "disagree": 1}, "on_each_pair's_order": {"agree": 1, "disagree": 0}, "mean_difference": 1.5, "mean_absolute_difference_as_percent_of_the_mean_size": 40.4, "mean_absolute_difference_in_changes_between_members_as_percent_of_their_mean_size": 36.2}}}]}